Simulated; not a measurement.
{"formula": "ZnAlAsS", "space_group": "R3m", "property": "point defect", "of": {"defect": "O on As's site"}, "method": {"name": "r²SCAN supercell at one k-point, searched from several starting structures in PBEsol, corrected for its size, and set against HSE06's band edges", "program": "VASP 6.6.1, with our DFT code for the band edges and the permittivity, and pydefect 0.10.1 for the correction", "known_error": "Twenty donors' levels were 0.15 eV from measured ones on average, but the seven deeper than 0.1 eV were 0.4 off and the worst 1.4; formation energies were 0.5 eV off for Schottky and Frenkel pairs, nearly all in halides, and a like calculation of neutral oxygen vacancies was 0.8 eV off."}, "notes": ["Charges from +1 to −1 were calculated, in a supercell of 48 atoms whose images lie 10.4 Å apart. There, at one mean-value k-point, away from Γ, VASP relaxed ten defect structures with PBEsol, and then, with r²SCAN, the best at each charge that the defect held. A relaxation stops, often at its first step in the second functional, once it is predicted to gain under 4 meV more in the first or 8 meV in the second, and that gain is counted. One that runs out of steps may have up to 50 meV left. The size correction (after Kumagai and Oba) uses a static permittivity of 9.5 to 9.9 by axis.", "O₂ is taken as no richer than at 1000 K and 1 bar, and all else is at 0 K.", "Only the nearest neighbours are listed, so longer bonds may be left out.", "The remaining notes are on the crystal's structure and ground state.", "The gap in r²SCAN is typically 20 to 30% too narrow, by our tests."], "caution": "Some of these results are doubtful; see the notes after them.", "values": {"host_band_gap_eV": 2.27, "stable_charges": [1, -1], "further_charges_may_be_stable": true, "transition_levels": [{"charges": "+1/-1", "above_valence_band_eV": 1.63, "below_conduction_band_eV": 0.64}], "formation_energy_with_fermi_level_at_valence_band_top_eV": {"+1": 0.91, "-1": 4.16}, "formation_energy_with_fermi_level_in_mid_gap_eV": 2.05, "growth_for_these_energies": {"favours_the_defect": "most", "chemical_potentials_from_elements_at_0_K_eV": {"O": -5.32, "As": -0.97}, "in_equilibrium_with": ["elemental Zn", "solid AlAs from the Materials Project", "solid ZnS from the Materials Project", "solid Al₂O₃ from the Materials Project", "solid ZnAl₂S₄ from the Materials Project"]}}, "structure": {"cell": {"a": 3.932, "c": 19.068}, "sites": [["Zn", "3a", 0, 0, 0], ["Al", "3a", 0, 0, 0.4972], ["As", "3a", 0, 0, 0.8733], ["S", "3a", 0, 0, 0.3762]], "relaxed_in": "r²SCAN", "starting_structure": "a calculated one from the Alexandria database"}, "ground_state": {"method": "r²SCAN", "program": "our DFT code", "energy_above_hull_meV_per_atom": 3, "magnetic_order": "none"}, "notes_on_the_results": {"notes": ["Aligned by the mean electrostatic potential, HSE06's valence-band top lies 0.27 eV below r²SCAN's, and its conduction-band bottom 0.19 eV above r²SCAN's, whose gap is 1.81 eV with the supercell's settings. Unless it is said below, a deep level stays put while those edges move, so its depth changes by that edge's shift.", "The level (+1/−1) takes more than one electron at once, but there the charge 0 lies 0.07 eV higher with its electron self-trapped (and its self-interaction taken out), so near that a negative U isn't shown.", "At a charge of +1, it has 3 Al at 1.89 to 1.92 Å, where As had 3 Al at 2.41 Å and 1 Zn at 2.42 Å (of which 1 Zn is now 3.78 Å away), and lies 0.7 Å off the site, and one Zn atom has moved 0.7 Å away from the defect's site. At a charge of −1, it has 3 Al at 1.84 to 1.97 Å, where As had 3 Al at 2.41 Å and 1 Zn at 2.42 Å (of which 1 Zn is now 3.07 Å away), and lies 0.9 Å off the site, and one Al atom has moved 0.9 Å towards the defect's site.", "These energies put the crystal 3 meV per atom above its competing phases of other formulas, which is within the functional's error, so it is taken as level with them, which narrows the chemical potentials' range or fixes them.", "The following capture's numbers are only for information, and aren't settled, since one of its two states is never stable. At a charge of 0 the defect can capture a hole from the valence-band top, which frees 1.69 eV. The atoms then move, by 6.0 amu^½ Å in mass-weighted distance, and give 0.88 eV to phonons, so the emission peaks at 0.82 eV. Of that relaxation, 0.10 eV is the correction for the cell's size, mostly for the ions' polarisation beyond it. The motion and its forces are only those within the cell. By the forces that set off that motion, the phonons' mean energy is 27 meV, and so the Huang–Rhys factor is 32. That makes the band 0.36 eV wide at half its height in the cold, and 0.52 eV at 300 K. The two states' parabolas cross 0.19 eV up, which is the classical barrier to capture without light. Any error in HSE06's gap passes into these energies. This capture is at the level (+1/0), 1.69 eV above the valence-band top and 0.58 eV below the conduction-band bottom. That isn't among the levels above, since the state at a charge of 0 misses being stable by 0.07 eV where it comes nearest. In that state the electron traps itself. 44% of its orbital is on one Zn, with 9% on one O and 25% in all on three S nearby. The Zn's 3 bonds to S, of 2.30 Å, lengthen by between 0.14 and 0.18 Å. The Zn moves 0.73 Å relative to those neighbours.", "With the Fermi level at the valence-band top, the formation energy is 2.60 eV at a charge of 0. By these runs that charge is never stable."]}, "run_times": {"this_property": ["Our DFT code, r²SCAN single point (4 atoms, 108 k-points): 5 s on 4 vCPUs (AMD EPYC).", "Our DFT code, HSE06 single point (4 atoms, 108 k-points): 8 s on 16 vCPUs (AMD EPYC).", "Our DFT code, r²SCAN single point with band energies (4 atoms, 256 k-points, bands at 4 k-points): 6 s on 4 vCPUs (AMD EPYC).", "Our DFT code, r²SCAN DFPT Γ-point phonons, permittivity and Born charges with their ground state (4 atoms, 196 k-points, further k-points of its own for the field's response): 27 s on 4 vCPUs (AMD EPYC).", "pydefect, finite-size charge corrections, 12 runs: 2 to 3 s each on 4 vCPUs, summing to 25 s.", "Its runs, timed or not, include those on the perfect crystal, and any on an element, but not those behind its hull of competing phases."]}}